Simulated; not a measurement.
{"fragment": "Ru(dmbd)(CO)3", "formula": "RuC9H10O3", "abbreviations": {"dmbd": "2,3-dimethylbutadiene, C6H10"}, "face": "Ru(10-11)", "about": "Part of a network of reactions for the thermal atomic layer deposition of Ru on itself. The slab was cut from the crystal at rev-vdW-DF2's lattice (a = 2.711, c = 4.276 Å), and is 6.5 Å thick, with its lowest 50% of atoms held. In rev-vdW-DF2 its surface energy is 10% above that of the lowest face that was tried, (0001). In rev-vdW-DF2's tests of this slab with Cl, CO and an adatom, a finer k-mesh than the energies' moved an energy of adsorption by up to 0.02 eV (1.0%), a wider cell (where the site was the same) by 0.008 eV (0.4%), and more held layers by 0.09 eV (4.8%), where the percentages are of those energies' mean size.", "method": "Plane-wave PAW DFT. rev-vdW-DF2 made the structures and vibrations, from starts that learned potentials proposed, and r²SCAN+rVV10, optB88-vdW and RPBE are single points on those structures. optB88-vdW is close kin to rev-vdW-DF2, so their agreement shows little, and RPBE has no dispersion, so it binds large fragments too weakly. A star marks what is adsorbed. Each fragment is alone in its cell on a clean face, where a film that grows is crowded and rough. Energies are electronic, with no zero-point energy unless they say so. The slab is Ru96, with its lowest 48 atoms held, in a cell of 1.59 nm² by 25 Å, with a dipole correction. Its k-mesh is 2×2 shifted for structures and 2×2 shifted for energies, which are extrapolated from a Gaussian smearing of 0.2 eV. Each energy had a search for lower electronic states. rev-vdW-DF2's also tested for a magnet, and the other methods have spin only where it found one. Free molecules and solids were relaxed in rev-vdW-DF2 too, in cells and meshes of their own, and each method has one cutoff for them and the slab. Atoms count as bonded within 1.22 times the sum of their covalent radii plus 0.1 Å, and hollows of different stacking aren't told apart. Wavenumbers are with the slab held still, so by the reduced mass the stretch of a bond to one of its atoms is too low, by up to about half where that atom is much the lighter.", "search": "The learned potential PET-MAD relaxed 112 starts, which were made by bringing the free molecule down onto the face, and as that could put its centre on the slab, 48 more that were docked. It then tried 96 changes to the lowest. Another learned potential relaxed 144 more starts. DFT relaxed 4 of the proposed structures.", "known_errors": ["Against 9 binding energies of H, O and small molecules on Ru, Rh and Ir, derived from measurements, the mean absolute error was 0.33 eV (29% of the mean size) in rev-vdW-DF2, 0.49 (43%) in r²SCAN+rVV10, 0.33 (29%) in optB88-vdW and 0.29 (25%) in RPBE. In rev-vdW-DF2, all of them were too strong. RPBE's error is mostly that of NH₃ and two alkanes, which it binds too weakly or not at all. In rev-vdW-DF2, 7 differences between them of over 0.2 eV (0.61 on average) were 25% off, and 100% had the right sign. So rev-vdW-DF2 missed our pass mark (0.2 eV and 25%, with differences under 50% off and 85% right in sign). Trends between faces are barely tested. No measured case had a halogen, a precursor or a large ligand, or was on Mo or a compound.", "In all 26 whole reactions that were checked against tabulated enthalpies (of metal halides, carbonyls and RuO₄), all four methods put the way from the gaseous precursor to the film too far uphill, by a mean 1.6 to 1.9 eV a molecule (47% to 57% of the mean size). Their spread doesn't show this error, and how it's shared among the steps is unknown.", "A random 75 early fragments were searched again, about three times as hard and from another seed. In rev-vdW-DF2 that found a state over 0.1 eV lower (3% of a mean formation energy) in 6 of them, by at most 0.8 eV. The larger ones among them had had about 50 to 65 starts on PET-MAD, where later ones have 112."], "first_starts_that_became_something_else_on_PET-MAD": {"Ru(dmbd)(CO)2* + CO*": 15}, "adsorption_energy_eV": {"reaction": "Ru(dmbd)(CO)3(g) → Ru(dmbd)(CO)3*", "rev-vdW-DF2": -4.44, "r²SCAN+rVV10": -5.17, "optB88-vdW": -4.16, "RPBE": -1.48, "range": "3.69 eV, 97% of their mean size (1.01 eV without RPBE)", "signs": "agree"}, "formation_energy_eV": {"reaction": "Ru(solid) + 9 CH4(g) + 3 H2O(g) → Ru(dmbd)(CO)3* + 16 H2(g)", "rev-vdW-DF2": 6.77, "r²SCAN+rVV10": 7.48, "optB88-vdW": 6.7, "RPBE": 10.71, "range": "4.01 eV, 51% of their mean size (0.78 eV without RPBE)", "signs": "agree"}, "desorption": {"about": "Whole, by detailed balance with an ideal gas, assuming that every collision sticks with no barrier, on 15 sites a nm². It may react sooner. The adsorbate's atoms vibrate harmonically on a rigid slab, with imaginary modes and those under 50 cm⁻¹ raised to that, which understates the entropy of what is loosely bound.", "°C": [200, 300, 400], "rev-vdW-DF2_zero_point_change_on_adsorbing_eV": -0.12, "free_energy_of_adsorption_at_10_Pa_eV": {"rev-vdW-DF2": [-2.92, -2.59, -2.25], "r²SCAN+rVV10": [-3.66, -3.32, -2.99], "optB88-vdW": [-2.65, -2.32, -1.98], "RPBE": [0.03, 0.37, 0.7]}, "log10_rate_constant_per_s": {"rev-vdW-DF2": [-27.5, -19.1, -13.3], "r²SCAN+rVV10": [-35.3, -25.5, -18.7], "optB88-vdW": [-24.6, -16.7, -11.2], "RPBE": [4.0, 6.9, 8.9], "range": [39.3, 32.4, 27.6], "range_without_RPBE": [10.7, 8.8, 7.5]}}, "in_rev-vdW-DF2": {"bonded": "Ru to 4 Ru; C to 2 Ru (×2); H to 1 Ru (×2); C to 1 Ru (×2); O to 2 Ru", "bonds_to_the_slab_Å": {"Ru1–Ru(s)": [2.69, 2.81, 2.82, 2.94], "C2–Ru(s)": [2.18, 2.37], "H4–Ru(s)": [1.99], "C5–Ru(s)": [2.3], "H9–Ru(s)": [1.98], "C20–Ru(s)": [1.98], "C22–Ru(s)": [2.0, 2.06], "O23–Ru(s)": [2.23, 2.23]}, "own_bonds_Å": {"C2–H4": 1.15, "C2–C5": 1.46, "C5–C6": 1.51, "Ru1–C10": 2.24, "C5–C10": 1.47, "Ru1–C11": 2.18, "C10–C11": 1.43, "C10–C14": 1.51, "Ru1–C18": 1.87, "C18–O19": 1.16, "Ru1–C20": 2.08, "C20–O21": 1.22, "Ru1–C22": 2.12, "C22–O23": 1.31}, "bader_charge_e": -1.19, "bader_charges_e": {"Ru1": 0.6, "C2": -0.25, "C5": -0.07, "C6": -0.03, "C10": -0.07, "C11": -0.12, "C14": 0.04, "C18": 0.94, "O19": -1.12, "C20": 0.57, "O21": -1.11, "C22": 0.25, "O23": -1.05}, "work_function_eV": {"clean": 5.2, "with_it": 4.72}, "d_band_centre_of_the_bonded_atoms_when_clean_eV": -1.38, "largest_move_of_a_slab_atom_Å": 0.15, "wavenumbers_cm-1": "55 60 65 83 94 100 120 141 152 185 203 236 248 276 279 304 318 324 361 370 382 400 419 425 438 448 458 482 482 507 561 566 574 696 713 780 870 909 925 958 978 992 1017 1049 1127 1147 1193 1268 1305 1330 1344 1369 1374 1432 1446 1464 1508 1525 1966 2451 2530 2907 2919 2956 2991 3001 3029 3036 3106", "poses_and_their_eV_above_it_on_the_structures_mesh": [["Ru to 4 Ru; C to 2 Ru (×2); H to 1 Ru (×2); C to 1 Ru (×2); O to 2 Ru", 0.0], ["Ru to 4 Ru; C to 2 Ru (×3); C to 1 Ru; O to 2 Ru (×2)", 0.04], ["Ru to 4 Ru; C to 3 Ru; H to 1 Ru; C to 1 Ru; C to 2 Ru (×2); O to 2 Ru (×2)", 0.12]], "structure_Å": "Ru1 0.00 0.00 1.93; C2 -3.66 0.67 1.73; H3 -3.51 1.69 2.12; H4 -4.79 0.45 1.73; C5 -2.89 -0.41 2.35; C6 -3.58 -1.73 2.54; H7 -2.91 -2.60 2.44; H8 -4.05 -1.81 3.54; H9 -4.51 -1.84 1.90; C10 -1.78 -0.13 3.28; C11 -1.18 1.16 3.34; H12 -0.64 1.43 4.25; H13 -1.62 2.02 2.82; C14 -1.59 -1.07 4.45; H15 -0.70 -0.78 5.03; H16 -2.46 -1.02 5.13; H17 -1.46 -2.12 4.15; C18 1.31 -0.22 3.24; O19 2.16 -0.34 4.03; C20 0.14 -2.06 1.66; O21 0.38 -3.11 2.22; C22 1.03 1.71 1.20; O23 1.87 2.65 1.55; Ru(s) -0.28 -1.74 -0.26; Ru(s) 1.48 0.36 -0.29; Ru(s) -0.58 2.02 0.06; Ru(s) -2.34 -0.05 0.15; Ru(s) -4.93 0.35 -0.25; Ru(s) -4.07 -2.20 0.00; Ru(s) 3.19 2.42 -0.24; Ru(s) 1.13 4.17 0.09"}, "doubts": ["Some of these results are doubtful; see the notes after them."], "notes_on_the_results": {"doubts": ["In DFT 1 of its 4 starts didn't stay whole, and the lowest of those became Ru(dmbd)(CO)2* + CO*, so this minimum may be a high and short-lived one, whose energy is no guide to how strongly the face binds it."]}, "run_times": ["a search for a fragment's poses with the learned potential PET-MAD (119 atoms): 2,431 s on 16 vCPUs (AMD EPYC).", "relaxations with a learned potential, and not DFT (119 atoms): 37 s on one shared H100.", "rev-vdW-DF2 relaxation of a slab, 5 runs (96 to 119 atoms): 107 to 1,294 s each on 16 vCPUs (AMD EPYC, Intel Xeon).", "rev-vdW-DF2 single point on a slab, with a search for lower electronic states, 4 runs (96 to 119 atoms): 45 to 1,066 s each on 16 vCPUs (AMD EPYC, Intel Xeon).", "r²SCAN+rVV10 single point on a slab, with a search for lower electronic states, 2 runs (96 to 119 atoms): 342 to 422 s each on 16 vCPUs (AMD EPYC, Intel Xeon).", "optB88-vdW single point on a slab, with a search for lower electronic states, 2 runs (96 to 119 atoms): 58 to 109 s each on 16 vCPUs (AMD EPYC, Intel Xeon).", "RPBE single point on a slab, with a search for lower electronic states, 2 runs (96 to 119 atoms): 39 to 73 s each on 16 vCPUs (AMD EPYC).", "rev-vdW-DF2 force constants of an adsorbate by finite differences in the DFT code, 4 runs (119 atoms): 1,087 to 3,677 s each on 16 vCPUs (AMD EPYC, Intel Xeon)."]}